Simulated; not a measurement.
{"formula": "ScHf3As4", "space_group": "I4/mmm", "property": "Bader charges", "method": {"name": "r²SCAN, with Bader's analysis of the density", "program": "our DFT code", "known_error": "In our tests on over 100 crystals, our DFT code's and VASP's mean charges of an element differed by 0.01 e in the median, and by about 0.3 e at most, in perchlorates, where our DFT code's match a calculation with all the electrons."}, "notes": ["A Bader charge is not an oxidation state: in a salt it's usually smaller, and in an alloy it also counts how the atoms share the space.", "Our own script averages the atoms' charges, and gives any maximum of the density on a bond between two like atoms of a non-metal or metalloid to those atoms.", "Electrons between the atoms, as in an electride, count as an atom's unless the density has a maximum there.", "The values leave out spin–orbit coupling."], "structure": {"cell": {"a": 5.412, "c": 10.812}, "sites": [["Sc", "2a", 0, 0, 0], ["Hf", "2b", 0, 0, 0.5], ["Hf", "4d", 0, 0.5, 0.25], ["As", "4c", 0, 0.5, 0], ["As", "4e", 0, 0, 0.2491]], "relaxed_in": "r²SCAN", "starting_structure": "a calculated one from the Alexandria database"}, "values": {"mean_charges_e": {"Sc": 1.61, "Hf": 1.75, "As": -1.72}, "mean_basin_volumes_Å3": {"Sc": 10.8, "Hf": 14.2, "As": 26.2}}, "ground_state": {"method": "r²SCAN", "program": "our DFT code", "energy_above_hull_meV_per_atom": 48, "magnetic_order": "none"}, "run_times": {"this_property": ["Our DFT code, r²SCAN single point with Bader charges (8 atoms, 600 k-points): 23 s on 4 vCPUs (AMD EPYC)."]}}